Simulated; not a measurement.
{"series": "on several surfaces: first Hf(NEtMe)₄ binds at X–H and loses NEtMe as HNEtMe; and in this step H₂O replaces the grafted group's NEtMe with OH, releasing HNEtMe", "what_changes": "the surface", "about": "These values are gathered from the members' own records, and the series may have further members that aren't given here. A pair of members is compared in the methods that have both. The methods disagree on it if two put it in opposite orders, each by more than any stated margin, and it's otherwise too close to tell if one is within that margin. Signs are counted likewise. A percentage is null where the mean size is within the margin. Agreement between methods doesn't show that they're right.", "quantities": [{"quantity": "the barrier from the lowest earlier minimum on the surface to the saddle, in eV"}, {"quantity": "the largest rise on the whole way from the reactants to the products, any desorption included, in eV"}, {"quantity": "the saddle's energy from the gas, in eV"}, {"quantity": "the adsorption energy, in eV", "methods_and_checks": ["Plane-wave PAW DFT on slabs in the DFT code, with no zero-point terms. A learned potential proposed the structures, r²SCAN+rVV10 converged them, and any other method is a single point on those. This sort of step missed our check against measurements. Against 4 measured apparent activation energies, of silanes with silica's OH and of water with Al–CH₃, with zero-point terms added, r²SCAN+rVV10 was off by 0.27 eV on average (31% of their mean size), and too low in 2. On the same structures the error was 0.26 eV (30%) in HSE06-D3(BJ), 0.28 eV (33%) in rev-vdW-DF2, 0.48 eV (56%) in RPBE. Of 5 differences over 0.3 eV between those cases, r²SCAN+rVV10 had the right sign in 3, and was off by 0.45 eV (55%) on average. One reference was measured in supercritical CO₂, and one is our slope through two measured rates. No barrier of a metal precursor, or on a nitride, was checked. As a rough test of energies, one molecule's ligand exchanges in r²SCAN+rVV10 released this share of a whole cycle's measured heat, which includes the film's condensation: 72% for Al₂O₃. RPBE has no dispersion term, so can put a state that dispersion binds, as it does a large adsorbed molecule, far too high. The methods' agreement is therefore also counted without it."], "members": [{"member": "amorphous HfO₂ with 6.7 OH per nm²", "note": "Its own record lists a doubt. It lies at whichever site of one amorphous patch its own search chose, so a difference from another member can be that of their sites.", "r²SCAN+rVV10": -0.84, "HSE06-D3(BJ)": -0.72, "rev-vdW-DF2": -0.72, "RPBE": -0.29, "ωB97M-V": -0.81}, {"member": "amorphous InGaZnO₄ with 6.9 OH per nm²", "note": "It lies at whichever site of one amorphous patch its own search chose, so a difference from another member can be that of their sites.", "r²SCAN+rVV10": -0.95, "HSE06-D3(BJ)": -0.9, "rev-vdW-DF2": -0.85, "RPBE": -0.3}, {"member": "amorphous Ta₂O₅ with 4.7 OH per nm²", "note": "Its own record lists a doubt. It lies at whichever site of one amorphous patch its own search chose, so a difference from another member can be that of their sites.", "r²SCAN+rVV10": -0.88, "HSE06-D3(BJ)": -0.84, "rev-vdW-DF2": -0.82, "RPBE": -0.44, "ωB97M-V": -0.77}, {"member": "hydroxylated hexagonal La₂O₃(0001), with 10.0 OH per nm²", "note": "Its own record lists a doubt. In its adsorbed state a bond of the surface's own has already changed.", "r²SCAN+rVV10": -0.86, "HSE06-D3(BJ)": -0.84, "rev-vdW-DF2": -0.78, "RPBE": -0.26, "ωB97M-V": -0.75}, {"member": "hydroxylated monoclinic HfO₂(-111), with 2.3 terminal OH and 2.3 bridging OH per nm²", "note": "Its own record lists a doubt.", "r²SCAN+rVV10": -1.34, "HSE06-D3(BJ)": -1.23, "rev-vdW-DF2": -1.15, "RPBE": -0.51, "ωB97M-V": -1.32}, {"member": "hydroxylated monoclinic HfO₂(001), with 7.6 bridging OH per nm²", "note": "Its own record lists a doubt.", "r²SCAN+rVV10": -1.0, "HSE06-D3(BJ)": -0.9, "rev-vdW-DF2": -0.85, "RPBE": -0.26, "ωB97M-V": -0.98}, {"member": "hydroxylated monoclinic ZrO₂(-111), with 4.5 bridging OH per nm²", "note": "Its own record lists a doubt.", "r²SCAN+rVV10": -1.3, "HSE06-D3(BJ)": -1.22, "rev-vdW-DF2": -1.14, "RPBE": -0.51, "ωB97M-V": -1.31}, {"member": "hydroxylated monoclinic ZrO₂(001), with 7.5 bridging OH per nm²", "note": "Its own record lists a doubt. Its largest rise ends at a product far above its lowest. Its barrier is out of a deeper well, in which a bond has already changed.", "r²SCAN+rVV10": -1.01, "HSE06-D3(BJ)": -0.89, "rev-vdW-DF2": -0.83, "RPBE": -0.2, "ωB97M-V": -0.98}, {"member": "hydroxylated α-Al₂O₃(0001), with 15.3 bridging OH per nm²", "r²SCAN+rVV10": -0.66, "HSE06-D3(BJ)": -0.62, "rev-vdW-DF2": -0.63, "RPBE": -0.22, "ωB97M-V": -0.61}, {"member": "α-cristobalite SiO₂(101) with 4.9 single silanols per nm²", "note": "Its own record lists a doubt.", "r²SCAN+rVV10": -0.79, "HSE06-D3(BJ)": -0.74, "rev-vdW-DF2": -0.72, "RPBE": -0.26, "ωB97M-V": -0.73}], "agreement": {"margin": 0.03, "all methods but RPBE": {"on_each_member's_sign": {"agree": 10, "disagree": 0}, "on_each_pair's_order": {"agree": 33, "disagree": 2, "too_close_to_tell": 10}}, "all methods": {"on_each_member's_sign": {"agree": 10, "disagree": 0}, "on_each_pair's_order": {"agree": 25, "disagree": 10, "too_close_to_tell": 10}}, "HSE06-D3(BJ) against r²SCAN+rVV10": {"on_each_member's_sign": {"agree": 10, "disagree": 0}, "on_each_pair's_order": {"agree": 38, "disagree": 0, "too_close_to_tell": 7}, "mean_difference": 0.073, "mean_absolute_difference_as_percent_of_the_mean_size": 7.6, "mean_absolute_difference_in_changes_between_members_as_percent_of_their_mean_size": 18.0}, "rev-vdW-DF2 against r²SCAN+rVV10": {"on_each_member's_sign": {"agree": 10, "disagree": 0}, "on_each_pair's_order": {"agree": 35, "disagree": 0, "too_close_to_tell": 10}, "mean_difference": 0.114, "mean_absolute_difference_as_percent_of_the_mean_size": 11.8, "mean_absolute_difference_in_changes_between_members_as_percent_of_their_mean_size": 26.8}, "ωB97M-V against r²SCAN+rVV10": {"on_each_member's_sign": {"agree": 9, "disagree": 0}, "on_each_pair's_order": {"agree": 30, "disagree": 1, "too_close_to_tell": 5}, "mean_difference": 0.0467, "mean_absolute_difference_as_percent_of_the_mean_size": 5.1, "mean_absolute_difference_in_changes_between_members_as_percent_of_their_mean_size": 18.0}, "RPBE against r²SCAN+rVV10": {"on_each_member's_sign": {"agree": 10, "disagree": 0}, "on_each_pair's_order": {"agree": 26, "disagree": 8, "too_close_to_tell": 11}, "mean_difference": 0.638, "mean_absolute_difference_as_percent_of_the_mean_size": 66.3, "mean_absolute_difference_in_changes_between_members_as_percent_of_their_mean_size": 72.7}}}, {"quantity": "the reaction energy, in eV", "methods_and_checks": ["Plane-wave PAW DFT on slabs in the DFT code, with no zero-point terms. A learned potential proposed the structures, r²SCAN+rVV10 converged them, and any other method is a single point on those. This sort of step missed our check against measurements. Against 4 measured apparent activation energies, of silanes with silica's OH and of water with Al–CH₃, with zero-point terms added, r²SCAN+rVV10 was off by 0.27 eV on average (31% of their mean size), and too low in 2. On the same structures the error was 0.26 eV (30%) in HSE06-D3(BJ), 0.28 eV (33%) in rev-vdW-DF2, 0.48 eV (56%) in RPBE. Of 5 differences over 0.3 eV between those cases, r²SCAN+rVV10 had the right sign in 3, and was off by 0.45 eV (55%) on average. One reference was measured in supercritical CO₂, and one is our slope through two measured rates. No barrier of a metal precursor, or on a nitride, was checked. As a rough test of energies, one molecule's ligand exchanges in r²SCAN+rVV10 released this share of a whole cycle's measured heat, which includes the film's condensation: 72% for Al₂O₃. RPBE has no dispersion term, so can put a state that dispersion binds, as it does a large adsorbed molecule, far too high. The methods' agreement is therefore also counted without it."], "members": [{"member": "amorphous HfO₂ with 6.7 OH per nm²", "note": "Its own record lists a doubt. In RPBE another of its products lies lower. It lies at whichever site of one amorphous patch its own search chose, so a difference from another member can be that of their sites.", "r²SCAN+rVV10": -0.61, "HSE06-D3(BJ)": -0.54, "rev-vdW-DF2": -0.63, "RPBE": -1.36, "ωB97M-V": -0.54}, {"member": "amorphous InGaZnO₄ with 6.9 OH per nm²", "note": "It lies at whichever site of one amorphous patch its own search chose, so a difference from another member can be that of their sites.", "r²SCAN+rVV10": -0.78, "HSE06-D3(BJ)": -0.81, "rev-vdW-DF2": -0.8, "RPBE": -1.39}, {"member": "amorphous Ta₂O₅ with 4.7 OH per nm²", "note": "Its own record lists a doubt. It lies at whichever site of one amorphous patch its own search chose, so a difference from another member can be that of their sites.", "r²SCAN+rVV10": -0.63, "HSE06-D3(BJ)": -0.58, "rev-vdW-DF2": -0.56, "RPBE": -1.32, "ωB97M-V": -0.62}, {"member": "hydroxylated hexagonal La₂O₃(0001), with 10.0 OH per nm²", "note": "Its own record lists a doubt.", "r²SCAN+rVV10": -0.61, "HSE06-D3(BJ)": -0.43, "rev-vdW-DF2": -0.52, "RPBE": -1.15, "ωB97M-V": -0.6}, {"member": "hydroxylated monoclinic HfO₂(-111), with 2.3 terminal OH and 2.3 bridging OH per nm²", "note": "Its own record lists a doubt.", "r²SCAN+rVV10": -0.92, "HSE06-D3(BJ)": -0.84, "rev-vdW-DF2": -0.91, "RPBE": -1.79, "ωB97M-V": -0.84}, {"member": "hydroxylated monoclinic HfO₂(001), with 7.6 bridging OH per nm²", "note": "Its own record lists a doubt.", "r²SCAN+rVV10": -1.21, "HSE06-D3(BJ)": -1.13, "rev-vdW-DF2": -1.2, "RPBE": -2.13, "ωB97M-V": -1.1}, {"member": "hydroxylated monoclinic ZrO₂(-111), with 4.5 bridging OH per nm²", "note": "Its own record lists a doubt.", "r²SCAN+rVV10": -0.85, "HSE06-D3(BJ)": -0.73, "rev-vdW-DF2": -0.83, "RPBE": -1.65, "ωB97M-V": -0.78}, {"member": "hydroxylated monoclinic ZrO₂(001), with 7.5 bridging OH per nm²", "note": "Its own record lists a doubt. Its largest rise ends at a product far above its lowest. Its barrier is out of a deeper well, in which a bond has already changed.", "r²SCAN+rVV10": -1.23, "HSE06-D3(BJ)": -1.14, "rev-vdW-DF2": -1.22, "RPBE": -2.23, "ωB97M-V": -1.13}, {"member": "hydroxylated α-Al₂O₃(0001), with 15.3 bridging OH per nm²", "r²SCAN+rVV10": -0.81, "HSE06-D3(BJ)": -0.76, "rev-vdW-DF2": -0.8, "RPBE": -1.44, "ωB97M-V": -0.74}, {"member": "α-cristobalite SiO₂(101) with 4.9 single silanols per nm²", "note": "Its own record lists a doubt.", "r²SCAN+rVV10": -0.62, "HSE06-D3(BJ)": -0.59, "rev-vdW-DF2": -0.6, "RPBE": -1.2, "ωB97M-V": -0.58}], "agreement": {"margin": 0.03, "all methods but RPBE": {"on_each_member's_sign": {"agree": 10, "disagree": 0}, "on_each_pair's_order": {"agree": 34, "disagree": 4, "too_close_to_tell": 7}}, "all methods": {"on_each_member's_sign": {"agree": 10, "disagree": 0}, "on_each_pair's_order": {"agree": 33, "disagree": 6, "too_close_to_tell": 6}}, "HSE06-D3(BJ) against r²SCAN+rVV10": {"on_each_member's_sign": {"agree": 10, "disagree": 0}, "on_each_pair's_order": {"agree": 34, "disagree": 1, "too_close_to_tell": 10}, "mean_difference": 0.072, "mean_absolute_difference_as_percent_of_the_mean_size": 9.4, "mean_absolute_difference_in_changes_between_members_as_percent_of_their_mean_size": 23.6}, "rev-vdW-DF2 against r²SCAN+rVV10": {"on_each_member's_sign": {"agree": 10, "disagree": 0}, "on_each_pair's_order": {"agree": 35, "disagree": 0, "too_close_to_tell": 10}, "mean_difference": 0.02, "mean_absolute_difference_as_percent_of_the_mean_size": 3.4, "mean_absolute_difference_in_changes_between_members_as_percent_of_their_mean_size": 14.2}, "ωB97M-V against r²SCAN+rVV10": {"on_each_member's_sign": {"agree": 9, "disagree": 0}, "on_each_pair's_order": {"agree": 29, "disagree": 0, "too_close_to_tell": 7}, "mean_difference": 0.0622, "mean_absolute_difference_as_percent_of_the_mean_size": 7.5, "mean_absolute_difference_in_changes_between_members_as_percent_of_their_mean_size": 14.7}, "RPBE against r²SCAN+rVV10": {"on_each_member's_sign": {"agree": 10, "disagree": 0}, "on_each_pair's_order": {"agree": 36, "disagree": 0, "too_close_to_tell": 9}, "mean_difference": -0.739, "mean_absolute_difference_as_percent_of_the_mean_size": 89.4, "mean_absolute_difference_in_changes_between_members_as_percent_of_their_mean_size": 70.1}}}]}